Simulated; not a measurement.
{"formula": "La2GaP", "space_group": "Cmcm", "property": "Bader charges", "method": {"name": "r²SCAN+rVV10, with Bader's analysis of the density", "program": "our DFT code", "known_error": "In our tests on over 100 crystals, our DFT code's and VASP's mean charges of an element differed by 0.01 e in the median, and by about 0.3 e at most, in perchlorates, where our DFT code's match a calculation with all the electrons."}, "notes": ["Sites are numbered by element in the order of the structure's list, and are given only where an element's atoms differ by 0.05 e or more.", "A Bader charge is not an oxidation state: in a salt it's usually smaller, and in an alloy it also counts how the atoms share the space.", "Our own script averages the atoms' charges, and gives any maximum of the density on a bond between two like atoms of a non-metal or metalloid to those atoms.", "Electrons between the atoms, as in an electride, count as an atom's unless the density has a maximum there."], "structure": {"cell": {"a": 4.361, "b": 24.527, "c": 4.233}, "sites": [["La", "4c", 0, 0.0689, 0.25], ["La", "4c", 0, 0.3095, 0.25], ["Ga", "4c", 0, 0.4687, 0.25], ["P", "4c", 0, 0.1891, 0.25]], "relaxed_in": "r²SCAN+rVV10", "starting_structure": "a calculated one from the Alexandria database"}, "values": {"mean_charges_e": {"La": 1.52, "Ga": -1.22, "P": -1.82}, "charges_of_unlike_sites_e": {"La1": 1.41, "La2": 1.63}, "mean_basin_volumes_Å3": {"La": 24.8, "Ga": 29.7, "P": 33.8}}, "ground_state": {"method": "r²SCAN+rVV10", "program": "our DFT code", "energy_above_hull_meV_per_atom": 15, "magnetic_order": "none"}, "run_times": {"this_property": ["Our DFT code, r²SCAN+rVV10 single point with Bader charges (8 atoms, 384 k-points): 23 s on 4 vCPUs (AMD EPYC)."]}}